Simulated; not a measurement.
{"formula": "Hf3NbFe8", "space_group": "R3m", "property": "Bader charges", "method": {"name": "r²SCAN, with Bader's analysis of the density", "program": "our DFT code", "known_error": "In our tests on over 100 crystals, our DFT code's and VASP's mean charges of an element differed by 0.01 e in the median, and by about 0.3 e at most, in perchlorates, where our DFT code's match a calculation with all the electrons."}, "notes": ["Sites are numbered by element in the order of the structure's list, and are given only where an element's atoms differ by 0.05 e or more.", "A Bader charge is not an oxidation state: in a salt it's usually smaller, and in an alloy it also counts how the atoms share the space.", "Our own script averages the atoms' charges, and gives any maximum of the density on a bond between two like atoms of a non-metal or metalloid to those atoms.", "Electrons between the atoms, as in an electride, count as an atom's unless the density has a maximum there.", "The values leave out spin–orbit coupling.", "The remaining notes are on the crystal's structure and ground state.", "r²SCAN puts the magnetic metals Cr, Fe and Co too low in energy beside many of their compounds, so one that has been made can seem unstable, most of all where that element is among its competing phases.", "r²SCAN can give a metal moments that are too large, or that the real one lacks, and can choose the wrong order."], "structure": {"cell": {"a": 4.947, "c": 24.235}, "sites": [["Hf", "3a", 0, 0, 0], ["Hf", "3a", 0, 0, 0.1256], ["Hf", "3a", 0, 0, 0.5017], ["Nb", "3a", 0, 0, 0.626], ["Fe", "3a", 0, 0, 0.3132], ["Fe", "3a", 0, 0, 0.8133], ["Fe", "9b", 0.1667, 0.8333, 0.3962], ["Fe", "9b", 0.1667, 0.8333, 0.8971]], "relaxed_in": "r²SCAN", "starting_structure": "a calculated one from the Alexandria database"}, "values": {"mean_charges_e": {"Hf": 1.34, "Nb": 0.75, "Fe": -0.6}, "charges_of_unlike_sites_e": {"Hf1": 1.38, "Hf2": 1.32, "Hf3": 1.34, "Fe1": -0.55, "Fe2": -0.65, "Fe3": -0.61, "Fe4": -0.58}, "mean_basin_volumes_Å3": {"Hf": 14.1, "Nb": 15.9, "Fe": 14.1}}, "ground_state": {"method": "r²SCAN", "program": "our DFT code", "energy_above_hull_meV_per_atom": 5, "magnetic_order": "ferrimagnetic"}, "run_times": {"this_property": ["Our DFT code, r²SCAN single point with Bader charges (12 atoms, 500 k-points, spin-polarised): 65 s on 16 vCPUs (AMD EPYC)."]}}